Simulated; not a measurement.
{"formula": "Ba8AuZn2", "space_group": "C2/m", "property": "magnetic ground state among collinear orders", "method": {"name": "r²SCAN", "program": "dft", "known_error": "On metals with no moment on V to Ni or in an f shell in our tests, it told rightly whether a magnet has a net moment or is an antiferromagnet in 4 of 7, gave moments to 7 of 18 that have no magnetic order, and made weak magnets' moments several times too large. Its competing phases and elements may have used any of our builds. Put on one zero, their energies agreed within 0.13 meV per atom in nine of ten, but about one magnetic run in fifty ended in another state."}, "notes": ["The moments are spins alone, and a site's is that within a sphere whose radius is about 0.4 of its atom's shortest bond.", "A label such as Ba2 counts that element's sites, in the structure's order.", "The values with spin–orbit coupling rest on a further run, with no atom moved and the spins started along c. All the others leave it out.", "r²SCAN can give a metal moments that are too large, or that the real one lacks, and can choose the wrong order."], "caution": "Some of these results are doubtful; see the notes after them.", "structure": {"cell": {"a": 21.966, "b": 4.57, "c": 11.258, "beta": 93.25}, "sites": [["Ba", "4i", 0.0969, 0, 0.5434], ["Ba", "4i", 0.1511, 0, 0.9719], ["Ba", "4i", 0.2734, 0, 0.6849], ["Ba", "4i", 0.4908, 0, 0.7976], ["Au", "2a", 0, 0, 0], ["Zn", "4i", 0.3392, 0, 0.2592]], "relaxed_in": "r²SCAN", "starting_structure": "a calculated one from the Alexandria database"}, "values": {"magnetic_order": "ferromagnetic", "kind_of_order_is_decided_in_this_method": false, "net_moment_μB_per_formula_unit": 0.56, "magnetisation_T": 0.012, "site_moments_μB": {"Ba2": 0.04, "Ba3": 0.06, "Zn": -0.12}, "spin_polarisation_at_fermi_level_percent": -3, "with_spin_orbit": {"net_spin_moment_μB_per_formula_unit": 0.41}, "without_it_on_the_same_k_points": {"net_spin_moment_μB_per_formula_unit": 0.43}, "list_of_orders": [{"order": "parallel spins", "energy_meV_per_magnetic_atom": 0}, {"order": "no moments", "energy_meV_per_magnetic_atom": 69}]}, "ground_state": {"method": "r²SCAN", "program": "dft", "energy_above_hull_meV_per_atom": 38}, "notes_on_the_results": {"notes": ["A rougher run with slight opposed spins ended close enough in energy to parallel spins that those may not be the lowest, so the kind of order isn't decided.", "By their coarse meshes of k-points, the list's energies can be several meV off.", "The polarisation is averaged over about 0.1 eV, and is negative since it favours the minority spin.", "In a separate calculation of its elastic constants at 0 K, a strain lowered the structure's energy, so it came out mechanically unstable. These values are for it undistorted.", "This is the lowest state found from 11 collinear starts. The list's distances and energies, per Zn, are from rougher runs with fewer k-points, on the structure relaxed from parallel spins. With the two compared states relaxed and with the full k-points, the best other state lies 64 meV per Zn higher. One rougher run, whose opposed spins are slight within the atomic spheres, ended 7.9 meV per Zn above parallel spins, and isn't counted among the other states. So parallel spins may lead by less or not at all."]}}